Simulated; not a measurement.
{"formula": "NaNdSe2", "space_group": "R-3m", "property": "effective masses", "method": {"name": "r²SCAN+rVV10 without spin–orbit coupling or phonons, as the bare bands' conductivity masses, averaged over each edge's carriers at 300 K", "program": "Our DFT code and BoltzTraP2 26.3.1", "known_error": "We have no test with 4f electrons in the core, and in our tests against HSE06 with spin–orbit coupling, r²SCAN's mean masses were 8% off for the electrons of 12 semiconductors and 13% off for the holes of nine, which were mostly too light."}, "notes": ["A carrier's mass is the harmonic mean over directions.", "The distance to the next band is the least at one k-point, among the states within 0.1 eV of the edge.", "Real 4f levels, which are left out, can lie within the gap, and then take the place of a band edge.", "Coordinates of k are in the reciprocal axes of the conventional cell.", "The remaining notes are on the crystal's structure and ground state.", "Nd is calculated as trivalent, with its 4f electrons held in the core, so their moment and levels are left out. Its PAW file is pslibrary's, regenerated with an added f projector that was set by agreement with VASP.", "The gap in r²SCAN+rVV10 is usually too narrow, but the 4f levels that are left out, above all Pr's and Tb's, can really lie inside a wide gap, and make the real one narrower still."], "values": {"electron_mass_mₑ": 0.49, "electron_masses_by_direction_mₑ": {"in the ab plane": 0.44, "along c": 0.61}, "electron_density_of_states_mass_mₑ": 1.2, "effective_density_of_conduction_states_at_300_K_per_cm3": 3.4e+19, "conduction_bottom_at": "zone-boundary point k = (0, 0.5, 1)", "distance_to_the_next_conduction_band_eV": 2.41, "hole_mass_mₑ": 1.1, "hole_masses_by_direction_mₑ": {"in the ab plane": 1.6, "along c": 0.67}, "hole_density_of_states_mass_mₑ": 3.3, "effective_density_of_valence_states_at_300_K_per_cm3": 1.5e+20, "valence_top_at": "near k = (0.05, 0.05, 0)", "distance_to_the_next_valence_band_eV": 0.0}, "structure": {"cell": {"a": 4.248, "c": 20.638}, "sites": [["Na", "3a", 0, 0, 0], ["Nd", "3b", 0, 0, 0.5], ["Se", "6c", 0, 0, 0.2468]], "relaxed_in": "r²SCAN+rVV10", "starting_structure": "a calculated one from the Materials Project"}, "ground_state": {"method": "r²SCAN+rVV10", "program": "our DFT code", "energy_above_hull_meV_per_atom": 0, "magnetic_order_without_4f_moments": "none"}, "notes_on_the_results": {"notes": ["The valence band comes within 0.02 eV of its top at Γ too."]}, "run_times": {"this_property": ["Our DFT code, r²SCAN+rVV10 single point with band energies, 7 runs (4 atoms, 108 k-points): from 6 s (bands at 1 k-point) to 15 s (bands at 320 k-points) on 4 vCPUs (AMD EPYC), summing to 74 s.", "BoltzTraP2, band interpolation and Boltzmann transport (4 atoms, 4 bands, 817 irreducible k-points): 37 s on 4 vCPUs (AMD EPYC).", "Together these used 7.4 vCPU-minutes."]}}